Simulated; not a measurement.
{"formula": "Mg6PtAg5", "space_group": "Cmmm", "property": "optical response and colour of a metal", "method": {"name": "r²SCAN", "program": "dft", "known_error": "In our tests on 21 metals, its reflectance near 633 nm missed the measured one by 4 percentage points in the median, but by 19 to 28 in copper, TiN and AuAl₂, and in an earlier test by 38 in VN."}, "notes": ["The spectrum is that of independent particles, without local fields or spin–orbit coupling. The free electrons' damping isn't calculated, but taken as 0.1 eV. The transitions between bands are smeared by 0.1 eV, and their lifetimes, which would smooth peaks and dips, are left out.", "A reflectance is a flat surface's at normal incidence, and the colour is that of its mirror reflection in daylight. They and ε are means over polarisations. The film is free-standing and has that mean ε, and the sunlight is AM1.5G. The sphere is far smaller than the wavelength, and a value for a range is a mean over photon energy. The dip is the lowest clear local minimum from 390 to 750 nm, and its place is only rough.", "r²SCAN puts the filled d bands of Ag too high, so any transitions from them begin too low, in a true metal by some tenths of an eV.", "The lowest plasmon is taken as the first energy at which ε₁ rises through zero with an ε₂ under 2, or under 5 if that zero is sharp. The strongest peak of energy loss can lie far higher. Over 8 eV ε₁ often grazes zero, so the plasmon can be many eV wide, and another zero could have counted. Its energy hasn't been tested against measurement."], "values": {"unscreened_plasma_energy_of_free_electrons_eV": 7.44, "least_unscreened_plasma_energy_over_polarisations_eV": 7.25, "polarisation_of_plasmon_and_onset": "none, as they are those of the mean ε", "lowest_plasmon_eV": 8.08, "interband_onset_eV": null, "reflectance_percent": {"450 nm": 77, "550 nm": 72, "633 nm": 73, "650 nm": 73}, "permittivity_at_633_nm": {"ε1": -14, "ε2": 13}, "dip_in_reflectance": {"wavelength_nm": 580, "reflectance_percent": 72}, "interband_ε2": {"0.5 eV": 60, "0.75 eV": 29, "1 eV": 18, "1.25 eV": 9.6, "1.5 eV": 9.3, "2 eV": 13, "3 eV": 4.5, "5 eV": 3.1}, "plasmonic_quality_−ε1/ε2_at_633_nm": 1.1, "colour_CIELAB": {"L*": 89, "a*": 0, "b*": -3, "C*": 3}, "sunlight_absorbed_by_an_opaque_piece_percent": 18, "daylight_through_a_10_nm_film_percent": 27, "width_of_hyperbolic_range_eV": 0.0, "absorption_of_a_small_sphere_in_water_um2_per_um3": {"400 to 700 nm": 16, "700 to 1350 nm": 2.4}, "mean_interband_ε2_from_800_to_2500_nm": 21}, "structure": {"cell": {"a": 4.618, "b": 13.899, "c": 6.565}, "sites": [["Mg", "4k", 0, 0, 0.2373], ["Mg", "8n", 0, 0.3393, 0.2446], ["Pt", "2b", 0.5, 0, 0], ["Ag", "2c", 0.5, 0, 0.5], ["Ag", "4i", 0, 0.171, 0], ["Ag", "4j", 0, 0.1691, 0.5]], "relaxed_in": "r²SCAN", "starting_structure": "a calculated one from the Alexandria database"}, "ground_state": {"method": "r²SCAN", "program": "dft", "energy_above_hull_meV_per_atom": 3, "magnetic_order": "none"}, "notes_on_the_results": {"notes": ["The free electrons' plasma energy is 7.44 eV (7.7 along a, 7.4 along b and 7.2 along c). With the transitions between bands, the lowest plasmon lies at 8.08 eV, where the mean ε₁ rises through zero and ε₂, with the free electrons' part, is 1.6.", "Up to 8 eV, the mean ε₂ of the transitions between bands has local peaks of 13 at 2.1 eV and 3.7 at 4.7 eV. It is already over 1 at 0.3 eV, the lowest energy that is looked at, so no onset is given. A clear window, in which it stays under 1 just above the plasmon, is looked for only where the plasmon lies under 5 eV.", "Between 0.5 and 5 eV, a small sphere of it in water absorbs with its most prominent peak at 4.01 eV, where its cross-section for each volume is 161 μm² per μm³ and ε is −3.4 + 2.6i. The sphere's plasmon needs ε₁ near −3.5 and a small ε₂."]}, "run_times": {"this_property": ["r²SCAN single point with independent-particle optics (12 atoms, 320 k-points, 80-point k-mesh for the optics, 157 bands, k·p interpolation between the k-points): 1.9 min on 4 vCPUs (AMD EPYC)."]}}